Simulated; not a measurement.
{"formula": "C2H4N8O2Zn", "space_group": "C2/c", "property": "dielectric response", "method": {"name": "r²SCAN perturbation theory for the field, and r²SCAN+rVV10 finite displacements for the vibrations, at 0 K", "program": "dft"}, "notes": ["Harmonic stretches of bonds to H lie several per cent above the real ones.", "Any group that turns in the real crystal, and would add to the static permittivity, is held here in one orientation.", "The indices and the reflectance, at normal incidence, hold well below the gap and above the vibrations, and the polarisability is by Clausius and Mossotti's relation. A single permittivity is a mean over directions, and the single index and the reflectance follow from the mean electronic permittivity. The principal indices are listed lowest first, and the birefringence is their spread.", "Tensors have x along a and y in the plane of a and b, and a Born tensor is that of the atom at its site's listed position, with a row for each direction of the field. An element's sites are numbered in the structure's order.", "The listed frequencies are harmonic, at Γ and transverse, with each degenerate set given once. Stability away from Γ wasn't calculated.", "The remaining notes are on the crystal's structure and ground state.", "The gap in r²SCAN+rVV10 is typically 20 to 30% too narrow, by our tests."], "values": {"static_permittivity": 5.24, "electronic_permittivity": 2.84, "ionic_permittivity": 2.4, "refractive_index": 1.68, "principal_refractive_indices": [1.484, 1.715, 1.834], "birefringence": 0.35, "reflectance_below_the_gap": 0.065, "electronic_polarisability_Å3_per_formula_unit": 15.0, "static_permittivity_tensor": [[4.53, 0, 1.37], [0, 5.74, 0], [1.37, 0, 5.45]], "electronic_permittivity_tensor": [[2.66, 0, 0.57], [0, 2.94, 0], [0.57, 0, 2.9]], "born_charges_e": [{"site": "Zn", "mean": 2.46, "tensor": [[2.34, 0, 0.13], [0, 2.59, 0], [0.22, 0, 2.44]]}, {"site": "C", "mean": 0.35, "tensor": [[0.36, 0.01, 0.16], [0, 0.25, 0.06], [0.2, 0.12, 0.44]]}, {"site": "O", "mean": -1.31, "tensor": [[-1.14, 0.28, -0.02], [0.39, -1.51, 0.23], [0.05, 0.23, -1.28]]}, {"site": "N1", "mean": -0.5, "tensor": [[-0.37, 0.08, -0.05], [-0.31, -0.69, -0.44], [-0.25, -0.1, -0.44]]}, {"site": "N2", "mean": -0.49, "tensor": [[-0.48, -0.19, -0.16], [-0.44, -0.72, -0.25], [-0.03, 0.04, -0.27]]}, {"site": "N3", "mean": -0.31, "tensor": [[-0.28, 0.23, -0.09], [0.24, -0.13, 0.42], [-0.19, 0.3, -0.52]]}, {"site": "N4", "mean": -0.38, "tensor": [[-0.4, 0.26, -0.2], [0.3, -0.39, 0.37], [-0.11, 0.24, -0.35]]}, {"site": "H1", "mean": 0.72, "tensor": [[0.42, -0.14, 0.22], [-0.08, 0.83, -0.46], [0.23, -0.55, 0.89]]}, {"site": "H2", "mean": 0.69, "tensor": [[0.72, 0.38, 0.06], [0.58, 1.05, 0.01], [-0.01, -0.13, 0.3]]}], "infrared_active_frequencies_cm-1": [81, 111, 134, 137, 142, 169, 186, 198, 208, 227, 236, 237, 271, 337, 397, 410, 475, 498, 619, 625, 682, 694, 738, 744, 749, 794, 833, 853, 1047, 1084, 1105, 1117, 1132, 1151, 1196, 1211, 1238, 1269, 1359, 1375, 1468, 1598, 1629, 1647, 3332, 3335, 3429, 3450], "permittivity_that_each_adds": [0.1, 0.27, 0.45, 0.11, 0.09, 0.1, 0.04, 0.3, 0.02, 0.07, 0.09, 0.06, 0.12, 0.0, 0.04, 0.0, 0.0, 0.04, 0.18, 0.03, 0.02, 0.16, 0.0, 0.0, 0.0, 0.0, 0.01, 0.0, 0.0, 0.0, 0.0, 0.0, 0.0, 0.0, 0.0, 0.0, 0.0, 0.0, 0.0, 0.01, 0.0, 0.01, 0.0, 0.0, 0.01, 0.01, 0.02, 0.02], "other_optical_frequencies_cm-1": [68, 73, 100, 112, 113, 130, 136, 141, 162, 186, 193, 196, 216, 221, 245, 264, 372, 388, 405, 469, 501, 635, 640, 685, 692, 739, 745, 753, 793, 838, 853, 1047, 1084, 1101, 1118, 1126, 1151, 1197, 1209, 1239, 1268, 1357, 1370, 1471, 1586, 1630, 1647, 3329, 3335, 3433, 3435], "highest_polar_longitudinal_frequency_cm-1": 3498}, "structure": {"cell": {"a": 10.687, "b": 10.424, "c": 7.486, "beta": 127.69}, "sites": [["Zn", "4e", 0, 0.2138, 0.25], ["C", "8f", 0.0835, 0.4943, 0.3418], ["O", "8f", 0.005, 0.2211, 0.5284], ["N", "8f", 0.1638, 0.3842, 0.4025], ["N", "8f", 0.1755, 0.4093, 0.9759], ["N", "8f", 0.1834, 0.038, 0.8757], ["N", "8f", 0.1906, 0.0848, 0.42], ["H", "8f", 0.0458, 0.1504, 0.6367], ["H", "8f", 0.0771, 0.2686, 0.9779]], "relaxed_in": "r²SCAN+rVV10", "starting_structure": "a measured one from the Crystallography Open Database"}, "ground_state": {"method": "r²SCAN+rVV10", "program": "dft", "energy_above_hull_meV_per_atom": 230, "magnetic_order": "none"}, "notes_on_the_results": {"notes": ["Of the 2.40 that the ions add to the mean permittivity, 0.45 comes from the vibration at 134 cm⁻¹ (kinetic energy 60% N and 27% Zn), 0.30 from that at 198 cm⁻¹ (59% Zn, 27% N and 12% O) and 0.27 from that at 111 cm⁻¹ (48% N, 31% Zn and 13% C). The lowest vibration that adds 0.1 or more is at 81 cm⁻¹ (55% N and 41% O), and adds 0.10. The polar vibrations' mean frequency, weighted by what each adds and taken over inverse squares, is 161 cm⁻¹.", "The lowest optical vibration's kinetic energy is 59% N and 25% O, and the highest one's 93% H.", "The structure's symmetry forbids piezoelectricity."], "on_the_method": {"known_error": "In our tests against measurements, in r²SCAN, electronic permittivities of main-group and closed-shell compounds were typically 4% too high (65 crystals), and static ones under 20 were 4% off (85, mostly measured at room temperature), but no tested crystal was molecular or hydrogen-bonded."}}, "run_times": {"this_property": ["r²SCAN+rVV10 finite-difference Γ-point phonons with their ground state (34 atoms, 3×3×3 k-mesh): 3.5 min on 16 vCPUs (Intel Xeon).", "r²SCAN DFPT permittivity and Born charges with their ground state (34 atoms, 3×3×3 k-mesh, further k-points of its own for the field's response): 11 s on 16 vCPUs (AMD EPYC).", "Together these used 59 vCPU-minutes."]}}